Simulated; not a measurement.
{"formula": "HfZrTiIr", "space_group": "Imm2", "property": "relaxed structure and formation energy", "method": {"name": "r²SCAN", "program": "dft", "known_error": "On alloys and other crystals with few anions or none in our tests, it missed measured formation enthalpies by 0.05 eV per atom and volumes by 1.5% on average. Its competing phases and elements may have used any of our builds. Put on one zero, their energies agreed within 0.13 meV per atom in nine of ten, but about one magnetic run in fifty ended in another state."}, "notes": ["A learned potential took the relaxation's first steps, and DFT finished it. No distortion of lower symmetry was looked for, except any that an order of spins or orbitals brings, so the crystal may be unstable against one.", "The values with spin–orbit coupling rest on a further run, with no atom moved and the spins started along c. All the others leave it out.", "The hull is built from a list of measured and predicted phases of these elements, in the same method. Most of those were relaxed by a learned potential and then loosely by DFT, which in a few left the potential's cell as it was.", "In our tests the cohesive energies of 22 transition metals missed by 0.4 eV per atom on average, and a compound carries its elements' errors in proportion.", "The states at the Fermi level are averaged over about 0.1 eV.", "Our list of phases has no other structure of this formula, so none was compared.", "r²SCAN can give a metal moments that are too large, or that the real one lacks, and can choose the wrong order."], "structure": {"cell": {"a": 3.344, "b": 4.545, "c": 9.696}, "sites": [["Hf", "2a", 0, 0, 0], ["Zr", "2b", 0, 0.5, 0.2331], ["Ti", "2b", 0, 0.5, 0.7706], ["Ir", "2a", 0, 0, 0.4944]], "relaxed_in": "r²SCAN", "before_relaxation": {"source": "a calculated one from the Alexandria database", "space_group": "Imm2", "cell": {"a": 3.322, "b": 4.591, "c": 9.702}, "sites": [["Hf", "2a", 0, 0, 0], ["Zr", "2b", 0, 0.5, 0.2346], ["Ti", "2b", 0, 0.5, 0.7689], ["Ir", "2a", 0, 0, 0.4934]]}}, "values": {"formation_energy_eV_per_atom": -0.547, "energy_above_hull_meV_per_atom": 96, "cohesive_energy_eV_per_atom": 6.51, "band_gap_eV": 0.0, "states_at_fermi_level_per_eV_per_atom": 0.75, "unenhanced_sommerfeld_coefficient_mJ_per_K2_per_mol_of_atoms": 1.76, "density_g_per_cm3": 11.49, "volume_Å3_per_atom": 18.42, "magnetic_order": "antiferromagnetic", "kind_of_order_is_decided_in_this_method": true, "net_moment_μB_per_formula_unit": 0.0, "formation_energy_with_spin_orbit_eV_per_atom": -0.551, "band_gap_with_spin_orbit_eV": 0.0, "states_at_fermi_level_with_spin_orbit_per_eV_per_atom": 0.75, "dimensions_of_bonding": 3, "is_polar": true, "nearest_neighbours_Å": {"Ti–Ir": 2.74, "Hf–Ir": 2.82, "Zr–Ti": 2.84}, "neighbours": {"Hf": "4 Ir at 2.82 Å, 4 Zr (2 at 3.08 and 2 at 3.21 Å), 4 Ti (2 at 3.11 and 2 at 3.18 Å) and 2 Hf at 3.34 Å", "Zr": "4 Ti at 2.84 Å, 4 Ir (2 at 2.86 and 2 at 3.40 Å), 4 Hf (2 at 3.08 and 2 at 3.21 Å) and 2 Zr at 3.34 Å", "Ti": "2 Ir at 2.74 Å, 4 Zr at 2.84 Å, 4 Hf (2 at 3.11 and 2 at 3.18 Å) and 2 Ti at 3.34 Å", "Ir": "2 Ti at 2.74 Å, 4 Hf at 2.82 Å, 4 Zr (2 at 2.86 and 2 at 3.40 Å) and 2 Ir at 3.34 Å"}, "lowest_mixture_of_other_formulas": [{"formula": "Zr2Ti3Ir", "space_group": "R-3m", "share_of_atoms": 0.5, "formation_energy_eV_per_atom": -0.475, "structure_is_by_analogy": true}, {"formula": "Hf2Ir", "space_group": "Pnma", "share_of_atoms": 0.25, "formation_energy_eV_per_atom": -0.812, "structure_is_from": "OQMD"}, {"formula": "HfZrIr", "space_group": "Pnma", "share_of_atoms": 0.25, "formation_energy_eV_per_atom": -0.811, "structure_is_from": "OQMD"}], "energy_above_that_mixture_meV_per_atom": 96}, "notes_on_the_results": {"notes": ["The formation energy is relative to hcp Hf, ω-Zr (lower in r²SCAN than its usual form), ω-Ti (lower in r²SCAN than its usual form) and fcc Ir."]}, "run_times": {"relaxation_and_ground_state": ["The learned potential PET-MAD, first guess at the structure, which DFT may not use (4 atoms): 13 s on 4 vCPUs (AMD EPYC).", "r²SCAN single point, 10 runs: from 10 s (4 atoms, 480 k-points, light settings) to 39 s (8 atoms, 240 k-points, spin-polarised, light settings) on 4 vCPUs (AMD EPYC), summing to 3.7 min.", "r²SCAN single point, 6 runs (8 atoms, spin-polarised): from 12 s (256 k-points, light settings) to 92 s (1,536 k-points) on 16 vCPUs (AMD EPYC), summing to 3.3 min.", "r²SCAN relaxation, 5 runs (spin-polarised): from 16 s (4 atoms, 480 k-points, 6 steps) to 75 s (8 atoms, 1,536 k-points, 8 steps) on 16 vCPUs (AMD EPYC), summing to 3.8 min.", "r²SCAN single point with band energies (8 atoms, 1,536 k-points, bands at 269 k-points, spin-polarised): 74 s on 16 vCPUs (AMD EPYC).", "r²SCAN single point with density of states (8 atoms, 150 k-points, 1,200-point k-mesh for the density of states, spin-polarised): 25 s on 16 vCPUs (AMD EPYC).", "r²SCAN+SOC single point with density of states (8 atoms, 150 k-points, 1,200-point k-mesh for the density of states): 56 s on 16 vCPUs (AMD EPYC).", "Together these used 2.8 vCPU-hours."]}}